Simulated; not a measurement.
{"formula": "Au2Sn3", "space_group": "C2/m", "property": "Bader charges", "method": {"name": "r²SCAN, with Bader's analysis of the density", "program": "our DFT code", "known_error": "In our tests on over 100 crystals, our DFT code's and VASP's mean charges of an element differed by 0.01 e in the median, and by about 0.3 e at most, in perchlorates, where our DFT code's match a calculation with all the electrons."}, "notes": ["Sites are numbered by element in the order of the structure's list, and are given only where an element's atoms differ by 0.05 e or more.", "A Bader charge is not an oxidation state: in a salt it's usually smaller, and in an alloy it also counts how the atoms share the space.", "Our own script averages the atoms' charges, and gives any maximum of the density on a bond between two like atoms of a non-metal or metalloid to those atoms.", "Electrons between the atoms, as in an electride, count as an atom's unless the density has a maximum there.", "The values leave out spin–orbit coupling."], "caution": "The crystal's structure or ground state is in some doubt; see the notes after the results.", "values": {"mean_charges_e": {"Au": -0.93, "Sn": 0.62}, "charges_of_unlike_sites_e": {"Sn1": 0.63, "Sn2": 0.59, "Sn3": 0.6, "Sn4": 0.66, "Sn5": 0.61}, "mean_basin_volumes_Å3": {"Au": 26.5, "Sn": 24.2}}, "structure": {"cell": {"a": 17.551, "b": 4.312, "c": 10.043, "beta": 97.19}, "sites": [["Au", "4i", 0.1367, 0, 0.4684], ["Au", "4i", 0.1896, 0, 0.1492], ["Au", "4i", 0.4664, 0, 0.1742], ["Sn", "2a", 0, 0, 0], ["Sn", "4i", 0.0293, 0, 0.6525], ["Sn", "4i", 0.2912, 0, 0.3918], ["Sn", "4i", 0.3252, 0, 0.0283], ["Sn", "4i", 0.3816, 0, 0.7222]], "relaxed_in": "r²SCAN", "starting_structure": "a calculated one from the Alexandria database"}, "ground_state": {"method": "r²SCAN", "program": "our DFT code", "energy_above_hull_meV_per_atom": 60, "magnetic_order": "none"}, "notes_on_the_results": {"notes": ["The remaining notes are on the crystal's structure and ground state.", "Started from a learned potential's guess instead, DFT relaxes the crystal into another form, with space group C2/m and 24.80 Å³ per atom, which is 7 meV per atom lower.", "The crystal lies 60 meV per atom above another structure of this formula, one from our own calculations in space group Pnma."]}, "run_times": {"this_property": ["Our DFT code, r²SCAN single point with Bader charges (15 atoms, 240 k-points): 53 s on 16 vCPUs (Intel Xeon)."]}}